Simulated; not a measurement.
{"formula": "FePt2Au", "space_group": "R-3m", "property": "electric field gradients and quadrupole couplings", "method": {"name": "r²SCAN", "program": "dft", "known_error": "These runs use the DFT code's usual PAW data, as the ground state did."}, "notes": ["The gradients are for atoms at rest. Vzz is the tensor's principal value of largest size. A coupling is the size of eQVzz/h, for the isotope's tabulated quadrupole moment Q (Stone, IAEA, INDC(NDS)-0833, 2021).", "Spin–orbit coupling is left out, which can move the gradients at and beside Pt and Au. In our tests it moved some heavy elements' by next to nothing, and Bi's in Bi₂Se₃ by over half.", "We haven't compared a gradient at Pt with measurement, so the known error doesn't cover it.", "The gradients are those of the magnetic state, whose order, uneven filling of the orbitals or slight distortion can give a site a gradient or an asymmetry that the structure's symmetry forbids. Where it makes a site's atoms differ, the largest is given. An NQR line leaves out the hyperfine field of that order, which would split it.", "The remaining notes are on the crystal's structure and ground state.", "r²SCAN puts the magnetic metals Cr, Fe and Co too low in energy beside many of their compounds, so one that has been made can seem unstable, most of all where that element is among its competing phases.", "r²SCAN can give a metal moments that are too large, or that the real one lacks, and can choose the wrong order."], "caution": "Some of these results are doubtful; see the notes after them.", "values": {"sites": {"Fe": {"Vzz_1e21_V_per_m2": -3.59, "asymmetry": 0.0}, "Pt": {"Vzz_1e21_V_per_m2": 10.5, "asymmetry": 0.0}, "Au": {"Vzz_1e21_V_per_m2": 4.71, "asymmetry": 0.0, "Vzz_axis": "along c", "isotope": "197Au", "quadrupole_coupling_size_MHz": 62.3, "highest_NQR_line_MHz": 31.2}}}, "structure": {"cell": {"a": 2.783, "c": 27.306}, "sites": [["Fe", "3a", 0, 0, 0], ["Pt", "6c", 0, 0, 0.2577], ["Au", "3b", 0, 0, 0.5]], "relaxed_in": "r²SCAN", "starting_structure": "a calculated one from the Alexandria database"}, "ground_state": {"method": "r²SCAN", "program": "dft", "energy_above_hull_meV_per_atom": 79, "magnetic_order": "antiferromagnetic", "kind_of_order_is_decided_in_this_method": false}, "notes_on_the_results": {"notes": ["By Löwdin's projections in the DFT code, Au's d orbitals hold 9.74 electrons, and dxy + dx²−y² − (dxz + dyz)/2 − dz² is −0.01, with z along the axis of Vzz. These counts move charge from anions to cations, so they compare only between sites with like neighbours, and to about 0.03 electron. A positive imbalance makes Vzz more positive, but uneven p orbitals, which aren't counted, often outweigh it.", "The gradient at Pt is what is left of large parts that cancel.", "The gradient at Au is less sure than the known error says. Those of linear gold(I) were 11 to 38% too small, and those of square-planar gold(III) up to 1.9 mm/s off, most of all where the measured one is near zero.", "At Fe and Pt, a coarser mesh of k-points may change the gradient by up to a quarter, or by 0.04 × 10²¹ V/m² where it is small.", "The remaining notes are on the crystal's structure and ground state.", "The magnetic order is undecided, since the lowest states are too close to rank with confidence."]}, "run_times": {"this_property": ["r²SCAN single point with electric field gradients (8 atoms, 4,096 k-points, spin-polarised): 41 s on 16 vCPUs (Intel Xeon).", "r²SCAN single point with electric field gradients on a coarser k-mesh as a check (8 atoms, 1,728 k-points, spin-polarised): 61 s on 16 vCPUs (Intel Xeon).", "r²SCAN single point (8 atoms, 1,728 k-points, spin-polarised): 48 s on 16 vCPUs (AMD EPYC).", "Together these used 40 vCPU-minutes."]}}